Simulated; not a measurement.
{"formula": "Nb5VW2", "space_group": "I4/mmm", "property": "electric field gradients and quadrupole couplings", "method": {"name": "r²SCAN", "program": "dft", "known_error": "In our tests on 74 crystals, none a known magnet or with a U, 83 quadrupole couplings lay typically 10% from the measured ones, but small ones can be far off, and in four salts with nearly degenerate d orbitals Fe's Mössbauer splittings were mostly 1.6 to 3 times too large."}, "notes": ["Spin–orbit coupling is left out, which can move the gradients at and beside W. In our tests it moved some heavy elements' by next to nothing, and Bi's in Bi₂Se₃ by over half.", "The gradients are those of the magnetic state, whose order, uneven filling of the orbitals or slight distortion can give a site a gradient or an asymmetry that the structure's symmetry forbids. An NQR line leaves out the hyperfine field of that order, which would split it.", "The remaining notes are on the crystal's structure and ground state.", "A non-collinear magnetic order, of which none was calculated, may be lower.", "r²SCAN can give a metal moments that are too large, or that the real one lacks, and can choose the wrong order."], "caution": "Some of these results are doubtful; see the notes after them.", "values": {"sites": null}, "structure": {"cell": {"a": 4.578, "c": 12.957}, "sites": [["Nb", "2a", 0, 0, 0], ["Nb", "8g", 0, 0.5, 0.1269], ["V", "2b", 0, 0, 0.5], ["W", "4e", 0, 0, 0.251]], "relaxed_in": "r²SCAN", "starting_structure": "a calculated one from the Alexandria database"}, "ground_state": {"method": "r²SCAN", "program": "dft", "energy_above_hull_meV_per_atom": 54, "magnetic_order": "antiferromagnetic"}, "notes_on_the_results": {"notes": ["The gradients are for atoms at rest. Vzz is the tensor's principal value of largest size, in 10²¹ V/m², and η its asymmetry. C_Q is the size of eQVzz/h, for ⁹³Nb, which has spin 9/2 and Q = −320 mb (Stone, IAEA, INDC(NDS)-0833, 2021). A site's number counts its element's sites in the structure's order. None is given as a value, since a gradient at Nb didn't settle.", "The gradient at Nb1 didn't settle, since its Vzz of about +0.19 changes by 0.21 on a coarser mesh of k-points.", "At Nb2, Vzz = −0.58 to +0.19 and η = 0.08 to 0.74, so ⁹³Nb has C_Q = 1.50 to 4.50 MHz and its highest NQR line at 0.239 to 0.750 MHz. A coarser mesh of k-points changes it by 23%.", "By Löwdin's projections, Nb2's d orbitals hold 4.38 electrons, and dxy + dx²−y² − (dxz + dyz)/2 − dz² is +0.01, with z along the axis of Vzz. These counts move charge from anions to cations, so they compare only between sites with like neighbours, and to about 0.03 electron. A positive imbalance makes Vzz more positive, but uneven p orbitals, which aren't counted, often outweigh it.", "Vzz at other sites: V +1.05, W −2.88.", "At another element's site that isn't called unsure, a coarser mesh of k-points may change the gradient by up to a quarter, or by 0.04 × 10²¹ V/m² where it is small.", "The remaining notes are on the crystal's structure and ground state.", "In its magnetic order, a distortion strains the crystal by up to 0.4%, which is averaged out in the structure that is given."]}, "run_times": {"this_property": ["r²SCAN single point with electric field gradients, 2 runs (16 atoms, spin-polarised): 69 s (392 k-points) and 2.1 min (784 k-points) on 16 vCPUs (AMD EPYC).", "r²SCAN single point (16 atoms, 400 k-points, spin-polarised): 1.7 min on 16 vCPUs (AMD EPYC).", "Together these used 79 vCPU-minutes."]}}